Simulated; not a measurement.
{"formula": "HfZr3O8", "space_group": "P-1", "property": "Raman spectrum", "method": {"name": "harmonic modes at Γ, from force constants, Born charges and Raman tensors by perturbation theory in r²SCAN, with Placzek's formula for a powder's areas at 532 nm and 300 K, off resonance", "program": "The DFT code, with our own scripts for the modes, their symmetries and their areas", "known_error": "In our tests on 40 insulators, half of 110 measured Raman lines were met within 1.4%, and nine in ten within 7%; the line of largest area was the one that is measured strongest in 8 of 10 crystals (whose spectra we took from memory), and no efficiency was set against a measured one."}, "notes": ["Strongest means of largest area. Widths aren't calculated, and a narrow line may stand taller.", "Only a few kinds of bond are examined in naming a mode's motion, so it may also stretch others.", "The values leave out spin–orbit coupling.", "The remaining notes are on the crystal's structure and ground state.", "The gap in r²SCAN is typically 20 to 30% too narrow, by our tests."], "caution": "Some of these results are doubtful; see the notes after them.", "structure": {"cell": {"a": 5.144, "b": 5.322, "c": 10.43, "alpha": 89.94, "beta": 89.92, "gamma": 80.59}, "sites": [["Hf", "2i", 0.2236, 0.2091, 0.2291], ["Zr", "2i", 0.2233, 0.2091, 0.7292], ["Zr", "2i", 0.2245, 0.7098, 0.021], ["Zr", "2i", 0.224, 0.7095, 0.5214], ["O", "2i", 0.0488, 0.9766, 0.8782], ["O", "2i", 0.0497, 0.4786, 0.8709], ["O", "2i", 0.052, 0.9795, 0.3781], ["O", "2i", 0.0527, 0.4774, 0.3706], ["O", "2i", 0.4295, 0.3435, 0.583], ["O", "2i", 0.4305, 0.3447, 0.0842], ["O", "2i", 0.4308, 0.8467, 0.1667], ["O", "2i", 0.4322, 0.8427, 0.6669]], "relaxed_in": "r²SCAN", "starting_structure": "an ordered model of a disordered alloy, made by putting other elements into a structure from the Materials Project or the Crystallography Open Database and relaxing it with the learned potential PET-OMat"}, "values": {"lines_allowed_by_symmetry": 36, "strongest_line_cm-1": 474, "strongest_line_percent_of_area": 16, "strongest_line_efficiency_1e-9_per_cm_per_sr": 120, "total_efficiency_1e-9_per_cm_per_sr": 770, "lines": [{"frequency_cm-1": 96, "symmetry": "Ag", "area_percent_of_strongest": 2, "kinetic_energy_and_motion": "Hf 61%, Zr 23%, O 15%"}, {"frequency_cm-1": 105, "symmetry": "Ag", "area_percent_of_strongest": 43, "kinetic_energy_and_motion": "O 84%"}, {"frequency_cm-1": 115, "symmetry": "Ag", "area_percent_of_strongest": 8, "kinetic_energy_and_motion": "Hf 57%, O 25%, Zr 18%"}, {"frequency_cm-1": 147, "symmetry": "Ag", "area_percent_of_strongest": 25, "kinetic_energy_and_motion": "Hf 76%, Zr 21%"}, {"frequency_cm-1": 166, "symmetry": "Ag", "area_percent_of_strongest": 22, "kinetic_energy_and_motion": "Zr 84%"}, {"frequency_cm-1": 175, "symmetry": "Ag", "area_percent_of_strongest": 41, "kinetic_energy_and_motion": "Zr 68%, Hf 19%"}, {"frequency_cm-1": 188, "symmetry": "Ag", "area_percent_of_strongest": 6, "kinetic_energy_and_motion": "Zr 74%, O 24%"}, {"frequency_cm-1": 206, "symmetry": "Ag", "area_percent_of_strongest": 16, "kinetic_energy_and_motion": "Zr 85%"}, {"frequency_cm-1": 220, "symmetry": "Ag", "area_percent_of_strongest": "<1", "kinetic_energy_and_motion": "O 67%, Zr 29%"}, {"frequency_cm-1": 229, "symmetry": "Ag", "area_percent_of_strongest": 2, "kinetic_energy_and_motion": "Zr 85%"}, {"frequency_cm-1": 252, "symmetry": "Ag", "area_percent_of_strongest": 2, "kinetic_energy_and_motion": "Zr 75%, O 22%"}, {"frequency_cm-1": 285, "symmetry": "Ag", "area_percent_of_strongest": 4, "kinetic_energy_and_motion": "O 58%, Zr 38%"}, {"frequency_cm-1": 294, "symmetry": "Ag", "area_percent_of_strongest": "<1", "kinetic_energy_and_motion": "Zr 52%, O 46%"}, {"frequency_cm-1": 295, "symmetry": "Ag", "area_percent_of_strongest": 31, "kinetic_energy_and_motion": "O 52%, Zr 39%"}, {"frequency_cm-1": 314, "symmetry": "Ag", "area_percent_of_strongest": 23, "kinetic_energy_and_motion": "Zr 55%, O 39%"}, {"frequency_cm-1": 326, "symmetry": "Ag", "area_percent_of_strongest": 11, "kinetic_energy_and_motion": "O 95%"}, {"frequency_cm-1": 331, "symmetry": "Ag", "area_percent_of_strongest": 7, "kinetic_energy_and_motion": "O 62%, Zr 31%"}, {"frequency_cm-1": 339, "symmetry": "Ag", "area_percent_of_strongest": 6, "kinetic_energy_and_motion": "O 71%, Zr 28%; stretches Zr–O"}, {"frequency_cm-1": 340, "symmetry": "Ag", "area_percent_of_strongest": 15, "kinetic_energy_and_motion": "O 66%, Zr 33%"}, {"frequency_cm-1": 372, "symmetry": "Ag", "area_percent_of_strongest": 25, "kinetic_energy_and_motion": "O 74%, Zr 23%; stretches Zr–O"}, {"frequency_cm-1": 377, "symmetry": "Ag", "area_percent_of_strongest": "<1", "kinetic_energy_and_motion": "O 91%; stretches Zr–O"}, {"frequency_cm-1": 383, "symmetry": "Ag", "area_percent_of_strongest": 46, "kinetic_energy_and_motion": "O 98%"}, {"frequency_cm-1": 460, "symmetry": "Ag", "area_percent_of_strongest": 5, "kinetic_energy_and_motion": "O 97%; stretches Zr–O"}, {"frequency_cm-1": 468, "symmetry": "Ag", "area_percent_of_strongest": 6, "kinetic_energy_and_motion": "O 98%; stretches Zr–O"}, {"frequency_cm-1": 474, "symmetry": "Ag", "area_percent_of_strongest": 100, "kinetic_energy_and_motion": "O 99%; stretches Zr–O"}, {"frequency_cm-1": 497, "symmetry": "Ag", "area_percent_of_strongest": 12, "kinetic_energy_and_motion": "O 99%"}, {"frequency_cm-1": 503, "symmetry": "Ag", "area_percent_of_strongest": "<1", "kinetic_energy_and_motion": "O 98%; stretches Zr–O"}, {"frequency_cm-1": 537, "symmetry": "Ag", "area_percent_of_strongest": 17, "kinetic_energy_and_motion": "O 99%; stretches Zr–O"}, {"frequency_cm-1": 540, "symmetry": "Ag", "area_percent_of_strongest": 4, "kinetic_energy_and_motion": "O 99%; stretches Zr–O"}, {"frequency_cm-1": 551, "symmetry": "Ag", "area_percent_of_strongest": 29, "kinetic_energy_and_motion": "O 100%; stretches Zr–O"}, {"frequency_cm-1": 576, "symmetry": "Ag", "area_percent_of_strongest": "<1", "kinetic_energy_and_motion": "O 99%; stretches Zr–O"}, {"frequency_cm-1": 609, "symmetry": "Ag", "area_percent_of_strongest": 53, "kinetic_energy_and_motion": "O 100%; stretches Zr–O"}, {"frequency_cm-1": 635, "symmetry": "Ag", "area_percent_of_strongest": 67, "kinetic_energy_and_motion": "O 98%; stretches Zr–O"}, {"frequency_cm-1": 713, "symmetry": "Ag", "area_percent_of_strongest": 3, "kinetic_energy_and_motion": "O 99%; stretches Zr–O"}, {"frequency_cm-1": 746, "symmetry": "Ag", "area_percent_of_strongest": "<1", "kinetic_energy_and_motion": "O 92%; stretches Zr–O"}, {"frequency_cm-1": 754, "symmetry": "Ag", "area_percent_of_strongest": 8, "kinetic_energy_and_motion": "O 99%; stretches Zr–O"}], "optical_modes_by_where_symmetry_allows_them": {"Raman": "36Ag", "infrared": "33Au"}, "mean_electronic_permittivity": 4.78}, "ground_state": {"method": "r²SCAN", "program": "dft", "energy_above_hull_meV_per_atom": 0, "magnetic_order": "none"}, "notes_on_the_results": {"notes": ["The line at 635 cm⁻¹ is 67% as strong as the strongest, so the calculation's error could make them change places.", "In the vibration at 474 cm⁻¹, with the largest move of an atom taken as 0.1 Å, the first-order changes of length include −0.04 to +0.09 Å for Hf–O (2.05 to 2.25 Å long, and changing most at 2.15) and −0.06 to +0.10 Å for Zr–O (2.05 to 2.27 Å long, and changing most at 2.16).", "A separate calculation of its harmonic spectrum, by frozen waves, found no imaginary mode at its own wavevectors."]}, "run_times": {"this_property": ["r²SCAN DFPT Γ-point phonons, permittivity and Born charges with their ground state (24 atoms, 40 k-points, further k-points of its own for the field's response): 1.8 min on 16 vCPUs (Intel Xeon).", "r²SCAN DFPT Raman tensors and χ⁽²⁾ with their ground state (24 atoms, 18 k-points, 75-point k-mesh for the density and further k-points of its own for the field's response): 96 s on 16 vCPUs (AMD EPYC).", "Together these used 54 vCPU-minutes."]}}